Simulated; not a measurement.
{"formula": "SmCrS3", "space_group": "Pnma", "property": "dielectric response", "method": {"name": "r²SCAN finite displacements for the vibrations and the Born charges, by forces and Berry phases, and PBEsol+U (U = 2.8 eV on Cr) perturbation theory for the electronic permittivity, at 0 K, in its magnetic order", "program": "our DFT code", "known_error": "In our tests on magnetic insulators, nearly all with a U, PBEsol's electronic permittivity on its own structures was typically 17% above the measured one (17 crystals, whose mean errors ran from 5 to 40%), and in CrN, where it stood in as it does here, both permittivities were about 35% above those of one measured film, but no tested crystal had 4f in the core."}, "notes": ["The indices and the reflectance, at normal incidence, hold well below the gap and above the vibrations, and the polarisability is by Clausius and Mossotti's relation. A single permittivity is a mean over directions, and the single index and the reflectance follow from the mean electronic permittivity. The principal indices are listed lowest first, and the birefringence is their spread.", "Tensors have x along a and y in the plane of a and b, and a Born tensor is that of the atom at its site's listed position, with a row for each direction of the field. An element's sites are numbered in the structure's order.", "The listed frequencies are harmonic, at Γ and transverse, with each degenerate set given once. Stability away from Γ wasn't calculated.", "The remaining notes are on the crystal's structure and ground state.", "The measured crystal that matches it was made under high pressure, and may be only metastable at normal pressure.", "Sm is calculated as trivalent, with its 4f electrons held in the core, so their moment and levels are left out. Its PAW file is pslibrary's, regenerated with an added f projector that was set by agreement with VASP.", "Sm's empty 4f level may really lie below the conduction band, and narrow the gap.", "r²SCAN can choose the wrong magnetic order, or give one to a crystal that really has none."], "caution": "Some of these results are doubtful; see the notes after them.", "values": {"static_permittivity": 21.7, "electronic_permittivity": 12.2, "ionic_permittivity": 9.49, "refractive_index": 3.49, "principal_refractive_indices": [3.314, 3.461, 3.691], "birefringence": 0.377, "reflectance_below_the_gap": 0.308, "electronic_polarisability_Å3_per_formula_unit": 17.6, "static_permittivity_tensor": [[22.5, 0, 0], [0, 22.2, 0], [0, 0, 20.4]], "electronic_permittivity_tensor": [[12.0, 0, 0], [0, 13.6, 0], [0, 0, 11.0]], "born_charges_e": [{"site": "Sm", "mean": 4.29, "tensor": [[4.44, 0, -0.25], [0, 3.64, 0], [0.09, 0, 4.8]]}, {"site": "Cr", "mean": 2.42, "tensor": [[1.76, 0, 0.44], [0, 3.67, 0], [0.38, 0, 1.83]]}, {"site": "S1", "mean": -2.34, "tensor": [[-2.63, 0, 0.23], [0, -2.08, 0], [0.15, 0, -2.3]]}, {"site": "S2", "mean": -2.32, "tensor": [[-1.64, 0, -0.52], [0, -3.27, 0], [-0.4, 0, -2.04]]}, {"site": "S3", "mean": -2.06, "tensor": [[-1.93, 0, -0.41], [0, -1.97, 0], [-0.1, 0, -2.29]]}], "infrared_active_frequencies_cm-1": [83, 94, 109, 112, 132, 138, 155, 208, 208, 219, 247, 252, 272, 280, 289, 298, 303, 311, 325, 333, 360, 383], "permittivity_that_each_adds": [0.01, 0.73, 0.36, 1.41, 1.73, 0.46, 0.12, 0.64, 0.4, 0.57, 1.26, 0.1, 0.03, 0.01, 0.67, 0.03, 0.44, 0.07, 0.03, 0.0, 0.4, 0.03], "other_optical_frequencies_cm-1": [63, 71, 78, 93, 99, 104, 109, 122, 123, 133, 140, 147, 167, 188, 210, 210, 218, 224, 238, 242, 248, 255, 272, 273, 285, 288, 303, 309, 311, 319, 319, 327, 327, 341, 357], "highest_polar_longitudinal_frequency_cm-1": 385}, "structure": {"cell": {"a": 7.668, "b": 3.749, "c": 13.037}, "sites": [["Sm", "4c", 0.0908, 0.25, 0.1712], ["Cr", "4c", 0.345, 0.25, 0.949], ["S", "4c", 0.1943, 0.25, 0.7894], ["S", "4c", 0.3394, 0.25, 0.5058], ["S", "4c", 0.4833, 0.25, 0.1113]], "relaxed_in": "r²SCAN", "starting_structure": "a calculated one from the Materials Project"}, "ground_state": {"method": "r²SCAN", "program": "our DFT code", "energy_above_hull_meV_per_atom": 0, "magnetic_order_without_4f_moments": "antiferromagnetic"}, "notes_on_the_results": {"notes": ["Perturbation theory here doesn't take r²SCAN with spin, so the electronic permittivity is PBEsol+U's, on the same structure. HSE06 gave no electronic permittivity. The response to a field didn't converge with the k-points of our usual mesh, and no finer one was run. So PBEsol stood in for HSE06, with a U of 2.8 eV on Cr. In our tests PBEsol+U's value was 8 to 34% above HSE06's in seven magnets, and 81% in one with a narrow gap, so it doesn't compare well with another crystal's in HSE06.", "Of the 9.49 that the ions add to the mean permittivity, 1.73 comes from the vibration at 132 cm⁻¹ (kinetic energy 49% Sm, 31% S and 20% Cr), 1.41 from that at 112 cm⁻¹ (52% Sm, 30% S and 18% Cr) and 1.26 from that at 247 cm⁻¹ (87% S and 11% Cr). The lowest vibration that adds 0.1 or more is at 94 cm⁻¹ (82% Sm and 11% S), and adds 0.73. The polar vibrations' mean frequency, weighted by what each adds and taken over inverse squares, is 149 cm⁻¹.", "The lowest optical vibration's kinetic energy is 92% Sm, and the highest one's 54% S and 45% Cr.", "With so narrow a gap the electronic permittivity can be far off.", "The structure's symmetry forbids piezoelectricity.", "For comparison, the crystal was relaxed again and calculated wholly in PBEsol, with a U of 2.8 eV on Cr. Its volume there is 3.1% smaller. Its gap on the k-mesh is then 0.40 eV. That gives a mean electronic permittivity of 12.58 and a static one of 20.5, with the lowest vibration at 69 cm⁻¹. That relaxation, and any run in PBEsol with phonons or Berry phases, count in this record's times, but not in its values.", "The remaining notes are on the crystal's structure and ground state.", "Against the structure on which the magnetic orders were first compared, the lowest one's relaxation strains the crystal by up to 1.6% and shifts atoms by up to 0.07 Å.", "Without a U, the gap in r²SCAN of a compound with moments on an open d shell can be several times too narrow."]}, "run_times": {"this_property": ["Our DFT code, r²SCAN finite-difference Γ-point phonons with their ground state (20 atoms, 112 k-points, spin-polarised): 30 min on 16 vCPUs (Intel Xeon).", "Our DFT code, r²SCAN single point with Berry-phase polarisation, 21 runs (20 atoms, 150 k-points, spin-polarised): 36 s to 2.4 min each on 16 vCPUs, summing to 37 min.", "Our DFT code, HSE06 single point (20 atoms, 24 k-points, spin-polarised): 11 min on 16 vCPUs (Intel Xeon).", "Our DFT code, HSE06 DFPT permittivity and Born charges with their ground state (20 atoms, 24 k-points, spin-polarised): 76 min on 32 vCPUs (Intel Xeon).", "Our DFT code, PBEsol+U single point, 18 runs (20 atoms, spin-polarised): from 15 s (16 k-points, light settings) to 61 s (24 k-points) on 4 vCPUs, summing to 12 min.", "Our DFT code, PBEsol+U single point, 3 runs (20 atoms, spin-polarised): from 40 s (112 k-points) to 51 s (128 k-points) on 16 vCPUs, summing to 2.3 min.", "Our DFT code, PBEsol+U search for the lowest filling of the orbitals, 3 runs (20 atoms, 8 k-points, spin-polarised, light settings): 11 to 25 s each on 4 vCPUs, summing to 52 s.", "Our DFT code, PBEsol+U single point with band energies, 4 runs (20 atoms, 112 k-points, spin-polarised): from 39 s (bands at 4 k-points) to 2.1 min (bands at 96 k-points) on 16 vCPUs, summing to 5.3 min.", "Our DFT code, PBEsol+U DFPT permittivity and Born charges with their ground state (20 atoms, 112 k-points, 1,080-point k-mesh for the field's response in a reduced basis, spin-polarised): 13 min on 32 vCPUs (Intel Xeon).", "Our DFT code, PBEsol+U relaxation (20 atoms, 60 k-points, spin-polarised, 7 steps): 2.5 min on 16 vCPUs (AMD EPYC).", "Our DFT code, PBEsol+U DFPT Γ-point phonons, permittivity and Born charges with their ground state (20 atoms, 112 k-points, 1,080-point k-mesh for the field's response in a reduced basis, spin-polarised): 53 min on 32 vCPUs (Intel Xeon).", "Together these used 100 vCPU-hours."]}}